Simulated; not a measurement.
{"formula": "MgAl2(PO4)2(OH)2·8H2O", "space_group": "P-1", "property": "dielectric response", "method": {"name": "r²SCAN perturbation theory, at 0 K", "program": "dft"}, "notes": ["Harmonic stretches of bonds to H lie several per cent above the real ones.", "Any group that turns in the real crystal, and would add to the static permittivity, is held here in one orientation.", "The indices and the reflectance, at normal incidence, hold well below the gap and above the vibrations, and the polarisability is by Clausius and Mossotti's relation. A single permittivity is a mean over directions, and the single index and the reflectance follow from the mean electronic permittivity. The principal indices are listed lowest first, and the birefringence is their spread.", "Tensors have x along a and y in the plane of a and b, and a Born tensor is that of the atom at its site's listed position, with a row for each direction of the field. An element's sites are numbered in the structure's order.", "The listed frequencies are harmonic, at Γ and transverse, with each degenerate set given once. Stability away from Γ wasn't calculated.", "The remaining notes are on the crystal's structure and ground state.", "The gap in r²SCAN is typically 20 to 30% too narrow, by our tests."], "structure": {"cell": {"a": 5.228, "b": 6.937, "c": 10.152, "alpha": 97.16, "beta": 101.46, "gamma": 110.82}, "sites": [["Mg", "1a", 0, 0, 0], ["Al", "1f", 0.5, 0, 0.5], ["Al", "1h", 0.5, 0.5, 0.5], ["H", "2i", 0.0949, 0.5768, 0.2648], ["H", "2i", 0.0795, 0.6538, 0.8177], ["H", "2i", 0.1679, 0.672, 0.5128], ["H", "2i", 0.1839, 0.393, 0.948], ["H", "2i", 0.3092, 0.9416, 0.2033], ["H", "2i", 0.3294, 0.4077, 0.1], ["H", "2i", 0.312, 0.4963, 0.7225], ["H", "2i", 0.392, 0.3049, 0.6753], ["H", "2i", 0.4653, 0.0056, 0.8796], ["P", "2i", 0.0141, 0.925, 0.6673], ["O", "2i", 0.0785, 0.5101, 0.8051], ["O", "2i", 0.0887, 0.9086, 0.8185], ["O", "2i", 0.1278, 0.2971, 0.4264], ["O", "2i", 0.1833, 0.9545, 0.351], ["O", "2i", 0.2529, 0.3149, 0.0101], ["O", "2i", 0.2918, 0.0462, 0.6295], ["O", "2i", 0.3303, 0.9446, 0.1098], ["O", "2i", 0.3552, 0.7087, 0.4967], ["O", "2i", 0.4568, 0.4612, 0.6854]], "relaxed_in": "r²SCAN", "starting_structure": "a measured one from the Crystallography Open Database"}, "values": {"static_permittivity": 5.55, "electronic_permittivity": 2.38, "ionic_permittivity": 3.16, "refractive_index": 1.54, "principal_refractive_indices": [1.534, 1.54, 1.558], "birefringence": 0.025, "reflectance_below_the_gap": 0.046, "electronic_polarisability_Å3_per_formula_unit": 24.8, "static_permittivity_tensor": [[5.57, 0.17, -0.15], [0.17, 5.51, -0.09], [-0.15, -0.09, 5.56]], "electronic_permittivity_tensor": [[2.42, -0.01, -0.02], [-0.01, 2.37, 0], [-0.02, 0, 2.36]], "born_charges_e": [{"site": "Mg", "mean": 2.13, "tensor": [[1.95, -0.09, -0.09], [0.03, 1.91, 0], [-0.11, -0.01, 2.53]]}, {"site": "Al1", "mean": 3.06, "tensor": [[3.61, 0.01, 0.08], [-0.05, 2.82, -0.43], [0, -0.02, 2.74]]}, {"site": "Al2", "mean": 3.03, "tensor": [[3.01, 0.11, 0.07], [0.34, 3.43, 0.02], [0.24, 0.09, 2.66]]}, {"site": "H1", "mean": 0.48, "tensor": [[0.44, 0.02, 0.05], [0.01, 0.49, 0.07], [0.03, 0.1, 0.5]]}, {"site": "H2", "mean": 0.63, "tensor": [[0.4, -0.29, -0.05], [-0.27, 1.15, 0.06], [-0.01, -0.07, 0.35]]}, {"site": "H3", "mean": 0.56, "tensor": [[0.88, -0.02, -0.17], [-0.1, 0.4, 0.03], [-0.22, 0.01, 0.38]]}, {"site": "H4", "mean": 0.59, "tensor": [[0.44, -0.06, 0.14], [-0.08, 0.55, -0.31], [0.2, -0.33, 0.78]]}, {"site": "H5", "mean": 0.61, "tensor": [[0.66, 0.06, -0.39], [0.02, 0.33, -0.06], [-0.33, -0.12, 0.85]]}, {"site": "H6", "mean": 0.48, "tensor": [[0.45, 0.08, 0.04], [0.08, 0.33, 0.06], [0.02, 0.01, 0.67]]}, {"site": "H7", "mean": 0.69, "tensor": [[1.18, -0.11, -0.41], [-0.11, 0.33, 0.07], [-0.41, 0.05, 0.58]]}, {"site": "H8", "mean": 0.7, "tensor": [[0.33, -0.02, 0.01], [-0.14, 1.4, 0.24], [0, 0.19, 0.37]]}, {"site": "H9", "mean": 0.61, "tensor": [[1.0, 0.19, 0.15], [0.15, 0.36, 0.02], [0.26, 0.06, 0.46]]}, {"site": "P", "mean": 3.3, "tensor": [[3.41, -0.08, 0.15], [0.16, 3.19, -0.18], [-0.06, -0.08, 3.31]]}, {"site": "O1", "mean": -1.11, "tensor": [[-1.11, 0.16, 0.2], [0.23, -1.23, 0.01], [0.14, 0.11, -0.98]]}, {"site": "O2", "mean": -1.68, "tensor": [[-1.41, 0.11, -0.15], [0.06, -1.43, 0.3], [-0.06, 0.24, -2.19]]}, {"site": "O3", "mean": -1.67, "tensor": [[-1.54, -0.17, -0.07], [-0.25, -2.0, -0.58], [-0.09, -0.59, -1.47]]}, {"site": "O4", "mean": -1.68, "tensor": [[-2.22, 0.51, -0.22], [0.46, -1.3, 0.2], [-0.14, 0.1, -1.51]]}, {"site": "O5", "mean": -0.99, "tensor": [[-0.82, -0.09, -0.07], [-0.09, -0.97, 0.12], [-0.11, 0.16, -1.17]]}, {"site": "O6", "mean": -1.72, "tensor": [[-2.05, -0.45, 0.39], [-0.5, -1.79, 0.14], [0.43, 0.12, -1.32]]}, {"site": "O7", "mean": -1.13, "tensor": [[-1.39, -0.09, 0.13], [-0.07, -0.79, 0.06], [-0.04, 0.1, -1.2]]}, {"site": "O8", "mean": -1.48, "tensor": [[-1.66, 0.15, 0.01], [0.19, -1.72, 0], [0.07, -0.03, -1.06]]}, {"site": "O9", "mean": -1.32, "tensor": [[-1.26, 0.08, 0.25], [0.08, -1.39, -0.07], [0.25, -0.07, -1.3]]}], "infrared_active_frequencies_cm-1": [82, 114, 135, 141, 166, 179, 197, 209, 215, 221, 250, 259, 279, 282, 307, 313, 323, 343, 363, 379, 386, 394, 431, 447, 457, 473, 482, 482, 520, 530, 557, 562, 586, 599, 623, 661, 669, 725, 743, 770, 788, 797, 906, 985, 1006, 1032, 1049, 1058, 1071, 1178, 1632, 1661, 1666, 1715, 3047, 3112, 3302, 3432, 3479, 3512, 3547, 3717, 3739], "permittivity_that_each_adds": [0.15, 0.1, 0.09, 0.01, 0.04, 0.02, 0.14, 0.03, 0.05, 0.01, 0.08, 0.04, 0.04, 0.06, 0.13, 0.07, 0.03, 0.08, 0.08, 0.14, 0.25, 0.1, 0.04, 0.03, 0.15, 0.02, 0.04, 0.05, 0.05, 0.09, 0.07, 0.07, 0.01, 0.13, 0.02, 0.05, 0.02, 0.04, 0.03, 0.02, 0.05, 0.01, 0.02, 0.02, 0.07, 0.08, 0.01, 0.08, 0.02, 0.01, 0.0, 0.0, 0.01, 0.01, 0.03, 0.01, 0.01, 0.01, 0.01, 0.01, 0.01, 0.0, 0.0], "other_optical_frequencies_cm-1": [82, 120, 141, 147, 159, 176, 192, 197, 203, 222, 253, 278, 285, 292, 309, 325, 338, 395, 397, 412, 435, 439, 487, 510, 537, 556, 582, 588, 597, 603, 639, 700, 729, 767, 789, 804, 908, 983, 998, 1016, 1039, 1063, 1128, 1196, 1633, 1674, 1692, 1713, 3054, 3113, 3306, 3445, 3469, 3505, 3539, 3717, 3741], "highest_polar_longitudinal_frequency_cm-1": 3750}, "measured": ["Measured: refractive index 1.543 (gordonite, at 589 nm)."], "ground_state": {"method": "r²SCAN", "program": "dft", "energy_above_hull_meV_per_atom": 0, "magnetic_order": "none"}, "notes_on_the_results": {"notes": ["Of the 3.16 that the ions add to the mean permittivity, 0.25 comes from the vibration at 386 cm⁻¹ (kinetic energy 48% Al and 39% O). The lowest vibration that adds 0.1 or more is at 82 cm⁻¹ (74% O), and adds 0.15. The polar vibrations' mean frequency, weighted by what each adds and taken over inverse squares, is 235 cm⁻¹.", "The lowest optical vibration's kinetic energy is 89% O and 10% H, and the highest one's 94% H.", "The structure's symmetry forbids piezoelectricity."], "on_the_method": {"known_error": "In our tests against measurements, in r²SCAN, electronic permittivities of main-group and closed-shell compounds were typically 4% too high (65 crystals), and static ones under 20 were 4% off (85, mostly measured at room temperature), but no tested crystal was molecular or hydrogen-bonded."}}, "run_times": {"this_property": ["r²SCAN DFPT Γ-point phonons, permittivity and Born charges with their ground state (41 atoms, 30 k-points, further k-points of its own for the field's response): 1.8 min on 16 vCPUs (Intel Xeon)."]}}